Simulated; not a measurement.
{"formula": "ZnGeN2", "space_group": "Pna2_1", "property": "point defect", "of": {"defect": "N vacancy", "site": ["N", "4a", 0.0979, 0.1403, 0.393]}, "method": {"name": "HSE06 supercell at one k-point, with the atoms held where r²SCAN left them after a search in PBEsol, and corrected for its size", "program": "VASP 6.6.1, with our DFT code for the band gap and the permittivities, and pydefect 0.10.1 for the correction", "known_error": "Seven anion vacancies' levels were 0.5 eV from measured ones on average."}, "notes": ["The remaining notes are on the crystal's structure and ground state.", "The gap in r²SCAN is typically 20 to 30% too narrow, by our tests."], "caution": "Some of these results are doubtful; see the notes after them.", "structure": {"cell": {"a": 5.447, "b": 6.425, "c": 5.187}, "sites": [["Zn", "4a", 0.0837, 0.1245, 0], ["Ge", "4a", 0.0766, 0.6254, 0.0009], ["N", "4a", 0.0661, 0.61, 0.3596], ["N", "4a", 0.0979, 0.1403, 0.393]], "relaxed_in": "r²SCAN", "starting_structure": "a measured one from the Crystallography Open Database"}, "values": {"host_band_gap_eV": 3.25, "stable_charges": [3, 1, 0, -1], "further_charges_may_be_stable": true, "transition_levels": [{"charges": "+3/+1", "above_valence_band_eV": 0.21, "below_conduction_band_eV": 3.04}, {"charges": "+1/0", "above_valence_band_eV": 2.68, "below_conduction_band_eV": 0.57}, {"charges": "0/-1", "above_valence_band_eV": 3.06, "below_conduction_band_eV": 0.19}]}, "ground_state": {"method": "r²SCAN", "program": "our DFT code", "energy_above_hull_meV_per_atom": 0, "magnetic_order": "none"}, "notes_on_the_results": {"notes": ["Charges from +3 to −3 were calculated, in a supercell of 64 atoms whose images lie 9.9 Å apart. There, at one k-point, VASP relaxed 20 defect structures with PBEsol, and then, with r²SCAN, the best at each charge that the defect held. A relaxation stops, often at its first step in the second functional, once it is predicted to gain under 4 meV more in the first or 8 meV in the second, and that gain is counted. One that runs out of steps may have up to 50 meV left. The size correction (after Kumagai and Oba) uses a static permittivity of 9.6 to 10.5 by axis. Of two sites it is on the one that is lowest at a charge of +3, by 0.25 eV in PBEsol. Its other charges were started only there, and on another site its levels may differ.", "VASP then ran HSE06 on five of the defect's structures and on the perfect cell, with the atoms held. Those are the states that were stable in r²SCAN or might become so, and the hybrid hasn't tested any other charge. The valence-band top is the perfect cell's highest level, moved by r²SCAN's step from its k-point to the true top, and the gap of 3.3 eV is HSE06's by our DFT code.", "As the Fermi level rises through the gap, the defect's charge seems to go from +3 to +1, then 0, then −1. (+3/+1) lies 0.21 eV above the valence-band top and 3.04 eV below the conduction-band bottom. It takes more than one electron at once, but there the charge +2 lies 0.10 eV higher, so near that a negative U isn't shown. (+1/0) lies 2.68 eV above the valence-band top and 0.57 eV below the conduction-band bottom. (0/−1) lies 3.06 eV above the valence-band top and 0.19 eV below the conduction-band bottom.", "Counting from the valence-band top, the study from r²SCAN's energies, in the same gap, has (+3/+1) at 0.20 eV; (+1/0) at 2.63 eV; (0/−1) at 3.07 eV.", "At a charge of +3, its 2 nearest Ge (at first 1.86 Å away) move about 0.4 Å outwards, and its 2 nearest Zn (at first 2.04 Å away) move about 0.35 Å outwards. At a charge of +1, its 2 nearest Ge (at first 1.86 Å away) move about 0.1 Å inwards, and its 2 nearest Zn (at first 2.04 Å away) move about 0.25 Å outwards. At a charge of 0, with one unpaired electron and 71% of the atoms' spin on two Ge and two N, its 2 nearest Ge (at first 1.86 Å away) move about 0.1 Å inwards, and its 2 nearest Zn (at first 2.04 Å away) move about 0.05 Å outwards. At a charge of −1, its 2 nearest Ge (at first 1.86 Å away) move about 0.1 Å inwards, and its 2 nearest Zn (at first 2.04 Å away) move about 0.15 Å inwards.", "So near the valence-band top, and at so high a charge, (+3/+1) may not lie in the gap at all, given the error of the correction for the cell's size.", "The study in r²SCAN has these doubts, which the hybrid hasn't tested. A separate search, for the crystal's doping limits, found this defect lower, with a formation energy at the valence-band top of 5.30 eV at a charge of −1, though perhaps on another site. So a stable charge or a level may be missing or wrong here.", "HSE06 often makes so wide a gap too narrow, by a few tenths of an eV or, in the widest, by over 2 eV, so levels may lie further from one edge or both than is given, and one just inside the true gap may be missed."]}, "run_times": {"this_property": ["Our DFT code, r²SCAN single point (16 atoms, 54 k-points): 8 s on 4 vCPUs (AMD EPYC).", "Our DFT code, HSE06 single point (16 atoms, 54 k-points): 57 s on 16 vCPUs (Intel Xeon).", "Our DFT code, r²SCAN single point with band energies (16 atoms, 108 k-points, bands at 4 k-points): 30 s on 4 vCPUs (Intel Xeon).", "Our DFT code, r²SCAN DFPT Γ-point phonons, permittivity and Born charges with their ground state (16 atoms, 96 k-points, 800-point k-mesh for the field's response in a reduced basis): 14 min on 16 vCPUs (AMD EPYC).", "pydefect, finite-size charge corrections, 27 runs: 2 to 3 s each on 4 vCPUs, summing to 57 s.", "Its runs, timed or not, include those on the perfect crystal, and the semilocal search for the defect's structures."]}}